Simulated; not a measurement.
{"formula": "CoMnGaO4", "space_group": "P4_122", "property": "orbital make-up of the electronic states", "method": {"name": "r²SCAN+U (U = 2.3 eV on Co and 1.7 eV on Mn), with Löwdin's projections of the states", "program": "our DFT code", "known_error": "In our tests on eleven compounds of Cr to Ni, VASP's U, which acts on other orbitals than our DFT code's, gave the d states 1 to 9 points more of the valence edge, in one made the lowest empty state another band's, and moved the d states' centre up by up to 0.4 eV and the anion's p down by up to 0.6 in the five where those were compared, while another choice of orbitals often changes a share by 10 to 60% of itself."}, "notes": ["Our DFT code projects the states on free atoms' orbitals, made orthogonal by Löwdin's method, and our own script averages over energy, so counts and shares are approximate.", "A shell's centre is the mean energy of the middle 80% of its filled states, over all its element's atoms, and its marks are the means around their 10% and 90% points. Its count includes its share of the bonds, so a formally empty shell has one too.", "What a shell has below the lowest energy that is counted, as in the 2s bands of N, O and F, is left out, so its count can be short.", "Energies are from the valence-band top, and states are counted down to −12 eV, or −17 for Ga 4s. A shell may have gaps between its marks, so its centre is a mean and needn't be a level. Weight in a distant band can pull a mark far out, and the centre too.", "The U lowers the filled states of the shell that it acts on and raises the empty ones, so these figures depend on its size.", "The shares of the highest filled and the lowest empty state are means over any states that are degenerate with them. Those within 0.3 eV can differ, since a flatter band nearby can outweigh that state.", "The rest of the states lies in shells that aren't named, such as most elements' outer s, or in no orbital, as between the atoms. Most metals' empty p shells aren't projected on, so their neighbours' counts and shares take in part of that weight.", "The remaining notes are on the crystal's structure and ground state.", "In our tests on oxides, the gap in r²SCAN with a U missed measured ones by 0.5 eV on average, and was about as often too wide as too narrow.", "r²SCAN+U can choose the wrong magnetic order, or give one to a crystal that really has none."], "caution": "The crystal's structure or ground state is in some doubt; see the notes after the results.", "values": {"filled_shells": {"Co 3d": {"electrons_per_atom": 7.2, "centre_eV": -3.49, "lower_mark_eV": -6.2, "upper_mark_eV": -1.4}, "Mn 3d": {"electrons_per_atom": 4.9, "centre_eV": -4.24, "lower_mark_eV": -6.6, "upper_mark_eV": -1.7}, "Ga 4s": {"electrons_per_atom": 0.5, "centre_eV": -7.22, "lower_mark_eV": -8.0, "upper_mark_eV": -4.1}, "Ga 4p": {"electrons_per_atom": 0.7, "centre_eV": -5.54, "lower_mark_eV": -6.9, "upper_mark_eV": -3.1}, "O 2p": {"electrons_per_atom": 5.1, "centre_eV": -4.31, "lower_mark_eV": -6.9, "upper_mark_eV": -2.0}}, "shares_within_0.3_eV_of_the_valence_band_top_percent": {"O 2p": 51, "Mn 3d": 28, "Co 3d": 17, "Ga 4p": 1, "the rest": 3}, "shares_within_0.3_eV_of_the_conduction_band_bottom_percent": {"Mn 3d": 51, "O 2p": 29, "Co 3d": 8, "Ga 4p": 3, "the rest": 9}, "shares_of_the_highest_filled_state_percent": {"O 2p": 53, "Mn 3d": 26, "Co 3d": 18, "the rest": 3}, "shares_of_the_lowest_empty_state_percent": {"Mn 3d": 51, "O 2p": 25, "Co 3d": 8, "Ga 4p": 5, "the rest": 11}, "other_spins_edge_below_the_valence_band_top_eV": 1.49, "other_spins_edge_above_the_conduction_band_bottom_eV": 1.64, "top_and_bottom_have_opposite_spins": false}, "structure": {"cell": {"a": 5.81, "c": 8.808}, "sites": [["Co", "4c", 0.2483, 0.2483, 0.375], ["Mn", "4a", 0, 0.2523, 0], ["Ga", "4b", 0.5, 0.2508, 0], ["O", "8d", 0.0298, 0.2484, 0.752], ["O", "8d", 0.2502, 0.4804, 0.9841]], "relaxed_in": "r²SCAN+U (U = 2.3 eV on Co and 1.7 eV on Mn)", "starting_structure": "a calculated one from the Open Quantum Materials Database"}, "ground_state": {"method": "r²SCAN+U", "program": "our DFT code", "energy_above_hull_meV_per_atom": 19, "magnetic_order": "ferrimagnetic"}, "notes_on_the_results": {"notes": ["The remaining notes are on the crystal's structure and ground state.", "The electrons with a U may settle in several states, and this is the lowest that a search found in this cell."]}, "run_times": {"this_property": ["Our DFT code, r²SCAN+U single point with density of states (28 atoms, 100 k-points, 700-point k-mesh for the density of states, spin-polarised): 2.3 min on 16 vCPUs (AMD EPYC)."]}}